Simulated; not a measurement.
{"formula": "Ba3CuPtO6", "space_group": "C2/c", "property": "relaxed structure and formation energy", "method": {"name": "r²SCAN", "program": "dft", "known_error": "On oxides and halides in our tests, it missed measured formation enthalpies by 0.07 eV per atom and volumes by 1% on average. Its competing phases and elements may have used any of our builds. Put on one zero, their energies agreed within 0.13 meV per atom in nine of ten, but about one magnetic run in fifty ended in another state."}, "notes": ["A learned potential took the relaxation's first steps, and DFT finished it. No distortion of lower symmetry was looked for, except any that an order of spins or orbitals brings, so the crystal may be unstable against one.", "The values with spin–orbit coupling rest on a further run, with no atom moved and the spins started along c. All the others leave it out.", "The hull is built from a list of measured and predicted phases of these elements, in the same method. Most of those were relaxed by a learned potential and then loosely by DFT, which in a few left the potential's cell as it was.", "In our tests the cohesive energies of 22 transition metals missed by 0.4 eV per atom on average, and a compound carries its elements' errors in proportion.", "A label such as Ba1 counts that element's sites, in the structure's order.", "The formation energy is relative to bcc Ba, fcc Cu, fcc Pt and O₂ molecules.", "Our list of phases has no other structure of this formula, so none was compared.", "r²SCAN binds monovalent Cu in oxides too weakly against divalent Cu and the metal, by about 0.1 eV for each Cu atom in our test against measurement. So it makes Cu₂O unstable against CuO and Cu, though the real one is stable.", "r²SCAN can choose the wrong magnetic order, or give one to a crystal that really has none."], "caution": "Some of these results are doubtful; see the notes after them.", "values": {"formation_energy_eV_per_atom": -2.026, "energy_above_hull_meV_per_atom": 0, "cohesive_energy_eV_per_atom": 5.0, "band_gap_eV": 1.34, "gap_is_direct": false, "least_direct_gap_eV": 1.39, "density_g_per_cm3": 7.37, "volume_Å3_per_atom": 15.7, "magnetic_order": "antiferromagnetic", "kind_of_order_is_decided_in_this_method": true, "net_moment_μB_per_formula_unit": 0.0, "formation_energy_with_spin_orbit_eV_per_atom": -2.034, "band_gap_with_spin_orbit_eV": 1.28, "dimensions_of_bonding": 3, "is_polar": false, "nearest_neighbours_Å": {"Cu–O": 1.99, "Pt–O": 2.04, "Ba–O": 2.6}, "neighbours": {"Ba1": "8 O at 2.60 to 3.00 Å", "Ba2": "8 O at 2.60 to 2.99 Å", "Cu": "4 O at 1.99 Å [CuO₄ square, angles 81 to 98°]", "Pt": "6 O (2 at 2.04 and 4 at 2.05 Å) [PtO₆ octahedron, angles 79 to 101°]", "O1 and O3": "1 Cu at 1.99 Å, 1 Pt at 2.04 to 2.05 Å (Cu–O–Pt 94°) and 4 Ba at 2.65 to 3.00 Å", "O2": "1 Pt at 2.05 Å and 4 Ba (2 at 2.60, 1 at 2.75 and 1 at 2.77 Å)"}, "shortest_distances_of_other_pairs_Å": {"Cu–Pt": 2.95, "Ba–Pt": 3.29, "Ba–Cu": 3.39, "Ba–Ba": 3.72}, "lowest_mixture_of_other_formulas": [{"formula": "Ba5Pt2O9", "space_group": "P321", "share_of_atoms": 0.485, "formation_energy_eV_per_atom": -2.183, "structure_is_from": "the Materials Project"}, {"formula": "BaCuO2", "space_group": "Cmcm", "share_of_atoms": 0.242, "formation_energy_eV_per_atom": -1.864, "structure_is_from": "the Materials Project"}, {"formula": "Ba4Pt3O9", "space_group": "P1", "share_of_atoms": 0.162, "formation_energy_eV_per_atom": -1.93, "structure_is_from": "the Materials Project"}, {"formula": "Ba2Cu3O6", "space_group": "P2/m", "share_of_atoms": 0.111, "formation_energy_eV_per_atom": -1.609, "structure_is_from": "Alexandria"}], "energy_above_that_mixture_meV_per_atom": -25}, "structure": {"cell": {"a": 9.676, "b": 10.235, "c": 6.987, "beta": 93.34}, "sites": [["Ba", "4e", 0, 0.1, 0.25], ["Ba", "8f", 0.1822, 0.4246, 0.3781], ["Cu", "4e", 0, 0.6967, 0.25], ["Pt", "4c", 0.25, 0.25, 0], ["O", "8f", 0.0586, 0.3301, 0.0255], ["O", "8f", 0.1495, 0.0791, 0.9257], ["O", "8f", 0.2041, 0.312, 0.7251]], "relaxed_in": "r²SCAN", "before_relaxation": {"source": "a guess, made by putting other elements into another crystal's structure, and relaxing or resizing it with learned potentials", "space_group": "C2/c", "cell": {"a": 9.708, "b": 10.235, "c": 7.001, "beta": 92.94}, "sites": [["Ba", "4e", 0, 0.0989, 0.25], ["Ba", "8f", 0.1814, 0.4244, 0.3799], ["Cu", "4e", 0, 0.6998, 0.25], ["Pt", "4c", 0.25, 0.25, 0], ["O", "8f", 0.0597, 0.3282, 0.027], ["O", "8f", 0.151, 0.0787, 0.9254], ["O", "8f", 0.2057, 0.3112, 0.7266]]}}, "notes_on_the_results": {"notes": ["Through its 8 O, Ba1 shares faces with 4 Ba and 2 Pt, edges with 4 Ba, and corners with 4 Ba, 4 Cu and 2 Pt. Through its 8 O, Ba2 shares faces with 4 Ba and 2 Pt, edges with 4 Ba and 2 Cu, and corners with 4 Ba, 2 Cu and 2 Pt. Through its 4 O, Cu shares edges with 4 Ba and 2 Pt, and corners with 8 Ba. Through its 6 O, Pt shares faces with 6 Ba, edges with 2 Cu, and corners with 6 Ba.", "The relaxed crystal is itself among the listed phases, one built by analogy with a form of Sr₃CuPtO₆.", "The band gap is indirect, from a point near k = (0.36, 0, −0.39) to the zone-boundary point k = (0, 1, 0.5). The least direct gap lies at Γ. Here k is in the reciprocal axes of the conventional cell.", "Without a U, the gap in r²SCAN of a compound with moments on an open d shell can be several times too narrow."]}, "run_times": {"relaxation_and_ground_state": ["The learned potential PET-MAD, first guess at the structure, which DFT may not use (22 atoms): 11 s on 4 vCPUs (Intel Xeon).", "r²SCAN single point, 6 runs (22 atoms): from 20 s (30 k-points, light settings) to 50 s (30 k-points, spin-polarised, light settings) on 4 vCPUs (AMD EPYC), summing to 3.2 min.", "r²SCAN single point, 10 runs (spin-polarised): from 19 s (44 atoms, 16 k-points, light settings) to 71 s (22 atoms, 120 k-points) on 16 vCPUs, summing to 4.5 min.", "r²SCAN relaxation (22 atoms, 30 k-points, spin-polarised, 5 steps): 24 s on 16 vCPUs (AMD EPYC).", "r²SCAN single point with band energies, 3 runs (22 atoms, spin-polarised): from 15 s (16 k-points, bands at 12 k-points) to 68 s (120 k-points, bands at 78 k-points) on 16 vCPUs (AMD EPYC), summing to 2.1 min.", "r²SCAN+SOC single point with band energies (22 atoms, 16 k-points, bands at 12 k-points): 2.9 min on 16 vCPUs (AMD EPYC).", "Together these used 2.9 vCPU-hours."]}}